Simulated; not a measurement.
{"formula": "Sc2Mn2Zn15", "space_group": "R-3m", "property": "magnetic ground state among collinear orders", "method": {"name": "r²SCAN", "program": "dft", "known_error": "On metals of V to Ni other than oxides and halides in our tests, it told rightly whether a magnet has a net moment or is an antiferromagnet in 82 of 96, made strong magnets' net moments 14% too large on average, and gave moments to 13 of 22 that have no magnetic order. Its competing phases and elements may have used any of our builds. Put on one zero, their energies agreed within 0.13 meV per atom in nine of ten, but about one magnetic run in fifty ended in another state."}, "notes": ["The moments are spins alone, and a site's is that within a sphere whose radius is about 0.4 of its atom's shortest bond.", "Plain r²SCAN's moments in the antiferromagnetic metals that we tested were about right where the measured ones are large, but 1 to 2 μB too high where those are about 2 μB or less. Plain r²SCAN also gives moments, small or large, to many metals that have no magnetic order."], "caution": "Some of these results are doubtful; see the notes after them.", "values": {"magnetic_order": "antiferromagnetic", "kind_of_order_is_decided_in_this_method": true, "net_moment_μB_per_formula_unit": 0.0, "site_moments_μB": {"Sc": [0.14, -0.14], "Mn": [3.76, -3.76]}, "list_of_orders": [{"order": "the ground state's order (spins opposed in all of the Mn–Mn pairs at 2.65 Å and none at 5.32 Å)", "energy_meV_per_magnetic_atom": -82}, {"order": "spins opposed in all of the Mn–Mn pairs at 2.65 Å and 2/3 at 5.32 Å", "energy_meV_per_magnetic_atom": -79}, {"order": "spins opposed in all of the Mn–Mn pairs at 2.65 Å and all at 5.32 Å", "energy_meV_per_magnetic_atom": -68}, {"order": "spins opposed in all of the Mn–Mn pairs at 2.65 Å and 1/3 at 5.32 Å", "energy_meV_per_magnetic_atom": -48}, {"order": "parallel spins", "energy_meV_per_magnetic_atom": 0}]}, "structure": {"cell": {"a": 8.76, "c": 12.883}, "sites": [["Sc", "6c", 0, 0, 0.3384], ["Mn", "6c", 0, 0, 0.098], ["Zn", "9d", 0.5, 0, 0.5], ["Zn", "18f", 0.2962, 0, 0], ["Zn", "18h", 0.1627, 0.8373, 0.4827]], "relaxed_in": "r²SCAN", "starting_structure": "a calculated one from the Alexandria database"}, "ground_state": {"method": "r²SCAN", "program": "dft", "energy_above_hull_meV_per_atom": 25}, "notes_on_the_results": {"notes": ["By their coarse meshes of k-points, the list's energies can be several meV off.", "Spins are opposed in all of the Mn–Mn pairs at 2.53 Å. The spins form (001) layers 1.8 to 2.5 Å apart, two up and two down.", "This is the lowest state found from eight collinear starts. The list's distances and energies, per Mn, are from rougher runs with fewer k-points, on the structure relaxed from parallel spins. With the two compared states relaxed and with the full k-points, this state lies 104 meV per Mn below parallel spins. The list leaves out further states, from −34 up."]}}